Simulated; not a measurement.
{"property": "binding energies and charge levels of a defect pair", "host": "wurtzite AlN", "formula": "AlN", "space_group": "P6_3mc", "defect": "Be on a site of Al next to Sc on a site of Al", "symbol": "Be_Al–Sc_Al", "method": "The defects' values and the gaps are calculated by DFT, and not measured. The main ones are the hybrid HSE06's, with PBE0's and r²SCAN's beside them where those were obtained. The program is the DFT code, a plane-wave PAW code, at 420 eV, with one mean-value k-point in each supercell. In every functional the cell is held at r²SCAN's lattice, and the host's sites and the distances between them are r²SCAN's. At each charge r²SCAN relaxed many starts in the small cell (sites, bonds made or broken, spins and random moves), and the best of those in the main cell. HSE06 then relaxed the best few at the charges that might be stable, with further starts where a carrier might settle on one atom. PBE0, whose gap is wider, relaxed HSE06's lowest states again. Charged cells have Kumagai and Oba's correction (Phys. Rev. B 89, 195205), by our own code, with the static permittivity. Band edges are the perfect crystal's in the same functional, a hybrid's from a coarse mesh plus r²SCAN's change to a fine one, and they aren't shifted to the measured gap. As a check of the size, r²SCAN's lowest structures were relaxed again in the large cell. There is no spin–orbit coupling, dispersion term or vibrational energy. Each run's spin is collinear and fixed. Open shells with no net spin were tried only on dangling bonds in a covalent crystal, or where some moments had turned over by themselves. Holes on separate anions were mostly tried only with parallel spins, so their net spin is undecided.", "known_error": "Against 60 measured levels of pairs, most of them in Si and none a deep one in an oxide, this method's HSE06 missed by 0.09 eV on average and by at most 0.42, so close levels or spins may be in the wrong order, and 14 of the 60 came out metastable or at or beyond a band's edge. Against 18 measured binding energies HSE06 missed by 0.21 eV on average and by at most 0.74, nearly always binding too strongly. Other functionals' values weren't checked against measurements. Levels in wide-gap oxides and nitrides are probably less sure, since they move with the share of exact exchange. The large cell moved about 95% of r²SCAN's levels and bindings by 0.09 eV or less, though it tends to move a layered host's further. Searching 61 defects again, with three times the random moves, found a lower state in HSE06 for 5 of them, by 0.2 to 0.5 eV, and at 7 of 183 stable charges.", "definitions": "The two parts are nearest neighbours of their kinds of site, and an interstitial lies beside its partner or on an atom beside it. A binding energy is the separate parts' energy less the pair's, so it's positive where they attract. At a fixed charge the parts share it in the cheapest way that their counted states allow, which may leave a hole (h⁺) or an electron (e⁻) to the crystal. At a given Fermi level each has its own stable charge, and electrons come and go at that level. A neutral defect is the lowest of its neutral state and its charged ones with their carriers given to the crystal, at the band's edge or self-trapped. Each charge has the lowest sites, shape and spin that were found for it, so a level may join states on unlike sites. Levels are thermodynamic. Stable charges, structures and unlabelled values are HSE06's. A level at or just beyond an edge is of a localised state, and may lie inside the real gap, above all where HSE06's is too narrow. Another functional's values are for the same charges, from its own valence band, and may lie outside its own gap. They're left out where no such state was obtained in it, or its lowest isn't counted. A state isn't counted if a carrier has over 30% of its weight spread on the far half of the atoms, so shallow, hydrogen-like levels are missing, and such a donor or acceptor shows as charged across the gap. Nor is one in which the host breaks down at an extreme charge, by joining its anions with more holes than the parts bring or by further atoms leaving their sites, though most that have a milder charge's shape do count, as do most pairs with v_O at +2. Such states weren't searched in full. A state's energy is its cell's less the perfect cell's, with its electrons exchanged at the valence band's top and no reservoir for its atoms. Its nearest atoms are in Å from its middle. An atom's moment is the spin in its share of the cell, which can be a neighbour's dangling bond's. A small v is a vacancy.", "notes_with_values_in_HSE06_unless_they_name_another_method": [], "band_gap_eV": {"HSE06": 5.6, "PBE0": 6.32, "r2SCAN": 4.88}, "binding_energies": {"at_fixed_charge": [{"reaction": "Be_Al(0) + Sc_Al(0) + h⁺ → Be_Al–Sc_Al(+1)", "binding_eV": {"HSE06": 0.14}}, {"reaction": "Be_Al(0) + Sc_Al(0) → Be_Al–Sc_Al(0)", "binding_eV": {"HSE06": 0.09, "PBE0": 0.09, "r2SCAN": 0.08, "r2SCAN_in_the_large_cell": 0.07}}, {"reaction": "Be_Al(-1) + Sc_Al(0) → Be_Al–Sc_Al(-1)", "binding_eV": {"HSE06": 0.1, "PBE0": 0.1, "r2SCAN": 0.1, "r2SCAN_in_the_large_cell": 0.09}}], "by_fermi_level_in_HSE06": [{"fermi_level": "the valence band's top", "reaction": "Be_Al(0) + Sc_Al(0) → Be_Al–Sc_Al(+1) + e⁻", "binding_eV": {"HSE06": 0.14}}, {"fermi_level": "mid-gap", "reaction": "Be_Al(-1) + Sc_Al(0) → Be_Al–Sc_Al(-1)", "binding_eV": {"HSE06": 0.1}}, {"fermi_level": "the conduction band's bottom", "reaction": "Be_Al(-1) + Sc_Al(0) → Be_Al–Sc_Al(-1)", "binding_eV": {"HSE06": 0.1}}], "between_neutral_defects_in_HSE06": {"binding_eV": {"HSE06": 0.09}, "with_their_carriers_in_the_crystal": []}, "further_apart_in_r2SCAN": {"charge": -1, "about": "Some pairings beyond nearest neighbours, on the nearest pair's kinds of site, each relaxed once at its spin, with no search. A negative energy means that it's bound more strongly.", "pairings": [{"sites_apart_Å": 4.37, "energy_above_the_nearest_pair_eV": {"r2SCAN": 0.08}}, {"sites_apart_Å": 4.37, "energy_above_the_nearest_pair_eV": {"r2SCAN": 0.09}}]}}, "stable_charges_in_HSE06": [1, 0, -1], "charge_transition_levels": [{"transition": "(+1/0)", "above_valence_band_eV": {"HSE06": 0.05, "PBE0": 0.42, "r2SCAN": -0.3}, "below_conduction_band_in_HSE06_eV": 5.55}, {"transition": "(0/-1)", "above_valence_band_eV": {"HSE06": 1.0, "PBE0": 1.37, "r2SCAN": 0.5, "r2SCAN_in_the_large_cell": 0.49}, "below_conduction_band_in_HSE06_eV": 4.6}], "parts_alone": {"Be_Al": {"stable_charges_in_HSE06": [0, -1], "charge_transition_levels": [{"transition": "(0/-1)", "above_valence_band_eV": {"HSE06": 1.01, "PBE0": 1.39, "r2SCAN": 0.52, "r2SCAN_in_the_large_cell": 0.52}, "below_conduction_band_in_HSE06_eV": 4.58}]}, "Sc_Al": {"stable_charges_in_HSE06": [0], "charge_transition_levels": [], "levels_at_or_just_beyond_an_edge_in_HSE06": [{"transition": "(0/-1)", "above_valence_band_eV": {"HSE06": 5.73, "PBE0": 6.12, "r2SCAN": 5.12, "r2SCAN_in_the_large_cell": 5.1}, "below_conduction_band_in_HSE06_eV": -0.14, "below_conduction_band_in_PBE0_eV": 0.21}]}}, "states": [{"method": "HSE06", "charge": 1, "stable_for_fermi_levels_eV": [0.0, 0.05], "net_spin_μB": 2, "structure": "One Sc lies on a 4-fold site of Al, with 4 N at 2.01 to 2.14 Å. One Be lies 0.44 Å from a 4-fold site of Al, with 3 N at 1.67 to 1.71 Å. Those two atoms are 3.15 Å apart. Its largest moments, in μB, are 0.76 on N, 0.68 on N and 0.13 on N.", "energy_eV": {"HSE06": -1149.65}, "of_which_Kumagai_Oba_correction_eV": 0.227, "nearest_atoms": ["Sc 1.57 -0.05 0.16", "Be -1.57 0.05 -0.16", "N -1.45 1.70 -0.32", "N -2.95 -0.88 -0.34", "N -0.25 -1.02 -0.42", "N 1.65 1.89 -0.36", "N 3.30 -0.97 -0.36", "N 1.65 -0.03 2.22", "N -1.45 -0.02 2.41"], "next_state_found": {"method": "HSE06", "higher_by_eV": {"HSE06": 0.6}, "net_spin_μB": 0, "structure": "One Be lies 0.32 Å from a 4-fold site of Al, with 3 N at 1.71 to 1.72 Å. One Sc lies on a 4-fold site of Al, with 4 N at 2.02 to 2.14 Å. Those two atoms are 2.84 Å apart."}}, {"method": "HSE06", "charge": 0, "stable_for_fermi_levels_eV": [0.05, 1.0], "net_spin_μB": 1, "structure": "One Sc lies on a 4-fold site of Al, with 4 N at 2.03 to 2.08 Å. One Be lies 0.45 Å from a 4-fold site of Al, with 3 N at 1.68 to 1.73 Å. Those two atoms are 3.13 Å apart. Its largest moments, in μB, are 0.77 on N.", "energy_eV": {"HSE06": -1149.596}, "of_which_Kumagai_Oba_correction_eV": 0, "nearest_atoms": ["Sc 1.55 0.01 0.19", "Be -1.55 -0.01 -0.19", "N -0.16 -0.93 -0.38", "N -3.02 -0.85 -0.33", "N -1.49 1.72 -0.33", "N 1.61 1.96 -0.38", "N 3.28 -0.95 -0.37", "N 1.61 0.01 2.26", "N -1.49 0.01 2.42"], "next_state_found": {"method": "HSE06", "higher_by_eV": {"HSE06": 0.03}, "net_spin_μB": 1, "structure": "One Be lies 0.49 Å from a 4-fold site of Al, with 3 N at 1.67 to 1.70 Å. One Sc lies on a 4-fold site of Al, with 4 N at 2.03 to 2.08 Å. Those two atoms are 3.17 Å apart. Its largest moments, in μB, are 0.79 on N."}}, {"method": "HSE06", "charge": -1, "stable_for_fermi_levels_eV": [1.0, 5.6], "net_spin_μB": 0, "structure": "One Be lies on a 4-fold site of Al, with 4 N at 1.78 to 1.92 Å. One Sc lies on a 4-fold site of Al, with 5 N at 2.01 to 2.82 Å. Those two atoms are 2.94 Å apart.", "energy_eV": {"HSE06": -1148.599}, "of_which_Kumagai_Oba_correction_eV": 0.173, "nearest_atoms": ["Be 0.00 -0.92 -1.15", "Sc 0.00 0.92 1.15", "N 0.00 -1.02 0.63", "N -1.51 -1.72 -1.75", "N 1.51 -1.72 -1.75", "N 0.00 0.93 -1.67", "N -1.70 1.94 0.67", "N 1.70 1.94 0.67", "N 0.00 0.96 3.27"], "next_state_found": {"method": "HSE06", "higher_by_eV": {"HSE06": 0.04}, "net_spin_μB": 0, "structure": "One Sc lies on a 4-fold site of Al, with 4 N at 2.01 to 2.08 Å. One Be lies on a 4-fold site of Al, with 4 N at 1.79 to 1.87 Å. Those two atoms are 3.09 Å apart."}}, {"method": "HSE06", "charge": -2, "stable_for_fermi_levels_eV": null, "net_spin_μB": 1, "structure": "One Sc lies on a 4-fold site of Al, with 5 N at 2.02 to 2.87 Å. One Be lies on a 4-fold site of Al, with 4 N at 1.72 to 1.94 Å. Those two atoms are 2.94 Å apart. Its largest moments, in μB, are 0.37 on Sc.", "energy_eV": {"HSE06": -1142.403}, "of_which_Kumagai_Oba_correction_eV": 0.736}], "search": {"charges_tried": [-3, -2, -1, 0, 1, 2, 3], "r2SCAN_relaxations_in_the_small_cell": 440, "r2SCAN_relaxations_in_the_main_cell": 47, "HSE06_relaxations": 18}, "host_crystal": {"lattice": "relaxed in r²SCAN", "primitive_cell_Å": ["3.1066 0.0000 0.0000", "-1.5533 2.6904 0.0000", "0.0000 0.0000 4.9785"], "atoms_Å": ["Al 0.0000 1.7936 0.0010", "Al 1.5533 0.8968 2.4902", "N 0.0000 1.7936 1.9008", "N 1.5533 0.8968 4.3900"], "static_permittivity_in_r2SCAN_xx_yy_zz": [7.7, 7.7, 9.1], "supercells": {"small": {"atoms": 72, "nearest_image_Å": 9.6}, "main": {"atoms": 160, "nearest_image_Å": 12.4, "matrix": [[-4, 0, 0], [1, -2, 2], [2, 5, 0]], "k_point": [0.188, 0.145, 0.25]}, "large": {"atoms": 320, "nearest_image_Å": 15.9}}}, "run_times": ["search of many r²SCAN relaxations, four at a time, in the small cell, 10 runs (72 atoms): 426 to 1,306 s each on 16 vCPUs (AMD EPYC).", "r²SCAN relaxation, in the main cell, 51 runs: 26 to 212 s each on 8 vCPUs (AMD EPYC, Intel Xeon).", "HSE06 band edges, in the primitive cell (4 atoms): 8 s on 32 vCPUs (AMD EPYC).", "r²SCAN band edges, in the primitive cell, 2 runs (4 atoms): 6 to 10 s each on 32 vCPUs (AMD EPYC).", "HSE06 relaxation, in the main cell, 19 runs: 5 to 14 s each on one H100.", "r²SCAN relaxation, in the large cell: 29 s on 32 vCPUs (AMD EPYC).", "r²SCAN relaxation, in the large cell, 3 runs: 4 to 12 s each on one H100.", "PBE0 relaxation, in the main cell, 4 runs: 4 to 9 s each on one H100.", "PBE0 band edges, in the primitive cell (4 atoms): 9 s on 32 vCPUs (AMD EPYC)."]}